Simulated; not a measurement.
{"material": "amorphous Sr₀.₆Be₀.₄O₁ on GaN", "family": "amorphous insulators on GaN and silicon carbide", "design": {"channel": "GaN", "host": "Sr", "guest": "Be", "share": 0.4, "nitrogen": 0}, "what": "one periodic stack of amorphous Sr₀.₆Be₀.₄O₁ and GaN(0001), with two interfaces", "formula": "Be24Ga120Sr36H18N120O69", "method": "Quenched from the melt with the learned potential PET-MAD, and partly relaxed in r²SCAN with the channel's inner planes held. The barriers use this stack's line-up, HSE06 edges for the channel, and dielectric-dependent PBE0 edges for the vibrating glass. The channel is two mirrored halves, whose backs are capped with hydrogen and face each other across a gap.", "check_against_measurements": {"summary": "Barriers for holes were compared with 18 photoemission values from three groups, mostly of simple oxides on GaN. A change of insulator within one group's values was 0.63 eV off, against 1.03 eV for predicting no change, but among the metal oxides alone it was hardly better than predicting no change. Barriers for electrons failed the same check (1.6 eV off, no better than no change), and oxynitrides, the interface's own dipole and the other properties are unchecked.", "properties": {"barrier for holes": {"bar": "missed, with an error in a change of 0.63 eV, where 0.5 was allowed and predicting no change gives 1.03", "least_change_taken_as_resolved": "0.65 eV"}}, "failed": {"barrier for electrons": "an error in a change of 1.63 eV, against a bar of 0.50 and 1.60 for predicting no change"}}, "caveats": ["The hybrid's gaps of these glasses can miss those of real films by about 2 eV either way. Silica's is 9.9 eV against a measured 8.9 (Afanas'ev and Stesmans, 2000), and MgO's barriers on GaN are 2.3 eV for holes and 0.1 for electrons, against a measured 1.2 and 2.8 (Supardan and colleagues, 2019)."], "caution": "Some of these results are doubtful; see the notes after them.", "quench_ps": 13.8, "barriers_ev": {"electrons": 0.32, "holes": 2.037}, "r2scan_gap_at_one_k_point_ev": 2.216, "largest_force_left_ev_angstrom": 0.079, "structure_from_learned_potential": {"lattice_angstrom": [[9.567, 5.524, 0.0], [-9.567, 5.524, 0.0], [0.0, 0.0, 49.637]], "sites_fractional": [["Ga", 0.0073, 0.4974, 0.5648], ["Ga", 0.1594, 0.8269, 0.565], ["Ga", 0.9982, 0.9951, 0.5645], ["Ga", 0.1618, 0.3275, 0.5669], ["Ga", 0.3373, 0.6712, 0.5671], ["Ga", 0.3319, 0.1615, 0.5677], ["Ga", 0.4964, 0.5047, 0.5678], ["Ga", 0.6644, 0.8323, 0.5631], ["Ga", 0.5077, 0.0043, 0.5657], ["Ga", 0.67, 0.339, 0.5652], ["Ga", 0.8326, 0.6628, 0.5639], ["Ga", 0.8381, 0.1694, 0.5642], ["N", 0.171, 0.6675, 0.5523], ["N", 0.3341, 0.9958, 0.5539], ["N", 0.1664, 0.1623, 0.5532], ["N", 0.3285, 0.4982, 0.5537], ["N", 0.5019, 0.8369, 0.5519], ["N", 0.4986, 0.3356, 0.5545], ["N", 0.6644, 0.6635, 0.5519], ["N", 0.8335, 0.0003, 0.5523], ["N", 0.6699, 0.171, 0.552], ["N", 0.8388, 0.5006, 0.5525], ["N", 0.9975, 0.8306, 0.5509], ["N", 0.0016, 0.33, 0.5508], ["Ga", 0.1678, 0.6669, 0.5132], ["Ga", 0.3335, 0.9996, 0.5138], ["Ga", 0.1671, 0.1666, 0.5136], ["Ga", 0.3324, 0.4997, 0.514], ["Ga", 0.4994, 0.8337, 0.5128], ["Ga", 0.4993, 0.3339, 0.5141], ["Ga", 0.6658, 0.6653, 0.5128], ["Ga", 0.8337, 0.0005, 0.5127], ["Ga", 0.667, 0.1671, 0.5129], ["Ga", 0.8344, 0.4999, 0.5129], ["Ga", 1.0, 0.8331, 0.5123], ["Ga", 0.0007, 0.3329, 0.5125], ["N", 0.0, 0.5, 0.5], ["N", 0.1667, 0.8333, 0.5], ["N", 0.0, 0.0, 0.5], ["N", 0.1667, 0.3333, 0.5], ["N", 0.3333, 0.6667, 0.5], ["N", 0.3333, 0.1667, 0.5], ["N", 0.5, 0.5, 0.5], ["N", 0.6667, 0.8333, 0.5], ["N", 0.5, 0.0, 0.5], ["N", 0.6667, 0.3333, 0.5], ["N", 0.8333, 0.6667, 0.5], ["N", 0.8333, 0.1667, 0.5], ["Ga", 0.0, 0.5, 0.4606], ["Ga", 0.1667, 0.8333, 0.4606], ["Ga", 0.0, 0.0, 0.4606], ["Ga", 0.1667, 0.3333, 0.4606], ["Ga", 0.3333, 0.6667, 0.4606], ["Ga", 0.3333, 0.1667, 0.4606], ["Ga", 0.5, 0.5, 0.4606], ["Ga", 0.6667, 0.8333, 0.4606], ["Ga", 0.5, 0.0, 0.4606], ["Ga", 0.6667, 0.3333, 0.4606], ["Ga", 0.8333, 0.6667, 0.4606], ["Ga", 0.8333, 0.1667, 0.4606], ["N", 0.1667, 0.6667, 0.4477], ["N", 0.3333, 1.0, 0.4477], ["N", 0.1667, 0.1667, 0.4477], ["N", 0.3333, 0.5, 0.4477], ["N", 0.5, 0.8333, 0.4477], ["N", 0.5, 0.3333, 0.4477], ["N", 0.6667, 0.6667, 0.4477], ["N", 0.8333, 1.0, 0.4477], ["N", 0.6667, 0.1667, 0.4477], ["N", 0.8333, 0.5, 0.4477], ["N", 0.0, 0.8333, 0.4477], ["N", 1.0, 0.3333, 0.4477], ["Ga", 0.1667, 0.6667, 0.4083], ["Ga", 0.3333, 1.0, 0.4083], ["Ga", 0.1667, 0.1667, 0.4083], ["Ga", 0.3333, 0.5, 0.4083], ["Ga", 0.5, 0.8333, 0.4083], ["Ga", 0.5, 0.3333, 0.4083], ["Ga", 0.6667, 0.6667, 0.4083], ["Ga", 0.8333, 1.0, 0.4083], ["Ga", 0.6667, 0.1667, 0.4083], ["Ga", 0.8333, 0.5, 0.4083], ["Ga", 0.0, 0.8333, 0.4083], ["Ga", 1.0, 0.3333, 0.4083], ["N", 0.0, 0.5, 0.3954], ["N", 0.1667, 0.8333, 0.3954], ["N", 0.0, 0.0, 0.3954], ["N", 0.1667, 0.3333, 0.3954], ["N", 0.3333, 0.6667, 0.3954], ["N", 0.3333, 0.1667, 0.3954], ["N", 0.5, 0.5, 0.3954], ["N", 0.6667, 0.8333, 0.3954], ["N", 0.5, 0.0, 0.3954], ["N", 0.6667, 0.3333, 0.3954], ["N", 0.8333, 0.6667, 0.3954], ["N", 0.8333, 0.1667, 0.3954], ["Ga", 0.0, 0.5, 0.356], ["Ga", 0.1667, 0.8333, 0.356], ["Ga", 0.0, 0.0, 0.356], ["Ga", 0.1667, 0.3333, 0.356], ["Ga", 0.3333, 0.6667, 0.356], ["Ga", 0.3333, 0.1667, 0.356], ["Ga", 0.5, 0.5, 0.356], ["Ga", 0.6667, 0.8333, 0.356], ["Ga", 0.5, 0.0, 0.356], ["Ga", 0.6667, 0.3333, 0.356], ["Ga", 0.8333, 0.6667, 0.356], ["Ga", 0.8333, 0.1667, 0.356], ["N", 0.1667, 0.6667, 0.3431], ["N", 0.3333, 1.0, 0.3431], ["N", 0.1667, 0.1667, 0.3431], ["N", 0.3333, 0.5, 0.3431], ["N", 0.5, 0.8333, 0.3431], ["N", 0.5, 0.3333, 0.3431], ["N", 0.6667, 0.6667, 0.3431], ["N", 0.8333, 1.0, 0.3431], ["N", 0.6667, 0.1667, 0.3431], ["N", 0.8333, 0.5, 0.3431], ["N", 0.0, 0.8333, 0.3431], ["N", 1.0, 0.3333, 0.3431], ["H", 0.3333, 1.0, 0.3225], ["H", 0.1667, 0.1667, 0.3225], ["H", 0.3333, 0.5, 0.3225], ["H", 0.5, 0.8333, 0.3225], ["H", 0.6667, 0.6667, 0.3225], ["H", 0.6667, 0.1667, 0.3225], ["H", 0.8333, 0.5, 0.3225], ["H", 0.0, 0.8333, 0.3225], ["H", 1.0, 0.3333, 0.3225], ["Ga", 0.9974, 0.4994, 0.9992], ["Ga", 0.1658, 0.8335, 0.9967], ["Ga", 0.9923, 0.9888, 0.9985], ["Ga", 0.1642, 0.3237, 0.0009], ["Ga", 0.336, 0.6673, 0.9993], ["Ga", 0.3348, 0.1663, 0.9981], ["Ga", 0.4956, 0.5022, 0.0015], ["Ga", 0.6639, 0.8294, 0.9981], ["Ga", 0.4966, 0.9989, 0.9987], ["Ga", 0.6657, 0.3305, 1.0], ["Ga", 0.8265, 0.656, 0.9977], ["Ga", 0.8328, 0.1659, 0.0069], ["N", 0.1667, 0.6661, 0.0113], ["N", 0.331, 0.9988, 0.0123], ["N", 0.1629, 0.1547, 0.0124], ["N", 0.3255, 0.4965, 0.0139], ["N", 0.5015, 0.835, 0.0122], ["N", 0.5, 0.334, 0.0124], ["N", 0.6684, 0.6677, 0.0128], ["N", 0.83, 0.9966, 0.0125], ["N", 0.6642, 0.164, 0.0132], ["N", 0.8308, 0.4949, 0.0133], ["N", 0.9946, 0.8239, 0.0115], ["N", 0.9994, 0.3333, 0.0134], ["Ga", 0.1672, 0.6675, 0.0512], ["Ga", 0.3322, 0.9995, 0.0514], ["Ga", 0.1666, 0.1642, 0.0517], ["Ga", 0.3324, 0.5002, 0.0525], ["Ga", 0.5005, 0.8337, 0.0516], ["Ga", 0.4996, 0.3331, 0.0519], ["Ga", 0.668, 0.6672, 0.0519], ["Ga", 0.833, 0.9973, 0.0526], ["Ga", 0.6644, 0.1662, 0.053], ["Ga", 0.8332, 0.5, 0.0521], ["Ga", 0.9997, 0.8313, 0.0511], ["Ga", 0.0019, 0.3357, 0.053], ["N", 0.0, 0.5, 0.0652], ["N", 0.1667, 0.8333, 0.0652], ["N", 0.0, 0.0, 0.0652], ["N", 0.1667, 0.3333, 0.0652], ["N", 0.3333, 0.6667, 0.0652], ["N", 0.3333, 0.1667, 0.0652], ["N", 0.5, 0.5, 0.0652], ["N", 0.6667, 0.8333, 0.0652], ["N", 0.5, 0.0, 0.0652], ["N", 0.6667, 0.3333, 0.0652], ["N", 0.8333, 0.6667, 0.0652], ["N", 0.8333, 0.1667, 0.0652], ["Ga", 0.0, 0.5, 0.1046], ["Ga", 0.1667, 0.8333, 0.1046], ["Ga", 0.0, 0.0, 0.1046], ["Ga", 0.1667, 0.3333, 0.1046], ["Ga", 0.3333, 0.6667, 0.1046], ["Ga", 0.3333, 0.1667, 0.1046], ["Ga", 0.5, 0.5, 0.1046], ["Ga", 0.6667, 0.8333, 0.1046], ["Ga", 0.5, 0.0, 0.1046], ["Ga", 0.6667, 0.3333, 0.1046], ["Ga", 0.8333, 0.6667, 0.1046], ["Ga", 0.8333, 0.1667, 0.1046], ["N", 0.1667, 0.6667, 0.1175], ["N", 0.3333, 1.0, 0.1175], ["N", 0.1667, 0.1667, 0.1175], ["N", 0.3333, 0.5, 0.1175], ["N", 0.5, 0.8333, 0.1175], ["N", 0.5, 0.3333, 0.1175], ["N", 0.6667, 0.6667, 0.1175], ["N", 0.8333, 1.0, 0.1175], ["N", 0.6667, 0.1667, 0.1175], ["N", 0.8333, 0.5, 0.1175], ["N", 0.0, 0.8333, 0.1175], ["N", 1.0, 0.3333, 0.1175], ["Ga", 0.1667, 0.6667, 0.157], ["Ga", 0.3333, 1.0, 0.157], ["Ga", 0.1667, 0.1667, 0.157], ["Ga", 0.3333, 0.5, 0.157], ["Ga", 0.5, 0.8333, 0.157], ["Ga", 0.5, 0.3333, 0.157], ["Ga", 0.6667, 0.6667, 0.157], ["Ga", 0.8333, 1.0, 0.157], ["Ga", 0.6667, 0.1667, 0.157], ["Ga", 0.8333, 0.5, 0.157], ["Ga", 0.0, 0.8333, 0.157], ["Ga", 1.0, 0.3333, 0.157], ["N", 0.0, 0.5, 0.1699], ["N", 0.1667, 0.8333, 0.1699], ["N", 0.0, 0.0, 0.1699], ["N", 0.1667, 0.3333, 0.1699], ["N", 0.3333, 0.6667, 0.1699], ["N", 0.3333, 0.1667, 0.1699], ["N", 0.5, 0.5, 0.1699], ["N", 0.6667, 0.8333, 0.1699], ["N", 0.5, 0.0, 0.1699], ["N", 0.6667, 0.3333, 0.1699], ["N", 0.8333, 0.6667, 0.1699], ["N", 0.8333, 0.1667, 0.1699], ["Ga", 0.0, 0.5, 0.2093], ["Ga", 0.1667, 0.8333, 0.2093], ["Ga", 0.0, 0.0, 0.2093], ["Ga", 0.1667, 0.3333, 0.2093], ["Ga", 0.3333, 0.6667, 0.2093], ["Ga", 0.3333, 0.1667, 0.2093], ["Ga", 0.5, 0.5, 0.2093], ["Ga", 0.6667, 0.8333, 0.2093], ["Ga", 0.5, 0.0, 0.2093], ["Ga", 0.6667, 0.3333, 0.2093], ["Ga", 0.8333, 0.6667, 0.2093], ["Ga", 0.8333, 0.1667, 0.2093], ["N", 0.1667, 0.6667, 0.2222], ["N", 0.3333, 1.0, 0.2222], ["N", 0.1667, 0.1667, 0.2222], ["N", 0.3333, 0.5, 0.2222], ["N", 0.5, 0.8333, 0.2222], ["N", 0.5, 0.3333, 0.2222], ["N", 0.6667, 0.6667, 0.2222], ["N", 0.8333, 1.0, 0.2222], ["N", 0.6667, 0.1667, 0.2222], ["N", 0.8333, 0.5, 0.2222], ["N", 0.0, 0.8333, 0.2222], ["N", 1.0, 0.3333, 0.2222], ["H", 0.3333, 1.0, 0.2427], ["H", 0.1667, 0.1667, 0.2427], ["H", 0.3333, 0.5, 0.2427], ["H", 0.5, 0.8333, 0.2427], ["H", 0.6667, 0.6667, 0.2427], ["H", 0.6667, 0.1667, 0.2427], ["H", 0.8333, 0.5, 0.2427], ["H", 0.0, 0.8333, 0.2427], ["H", 1.0, 0.3333, 0.2427], ["O", 0.1356, 0.2899, 0.8483], ["O", 0.2919, 0.3243, 0.6664], ["Be", 0.256, 0.1733, 0.6836], ["Sr", 0.4203, 0.0621, 0.804], ["Be", 0.3921, 0.8522, 0.8517], ["Be", 0.5048, 0.6744, 0.9519], ["O", 0.7671, 0.6708, 0.7824], ["O", 0.2588, 0.813, 0.7871], ["O", 0.6438, 0.1684, 0.7716], ["O", 0.489, 0.5314, 0.6048], ["Be", 0.7295, 0.0152, 0.6952], ["Sr", 0.3362, 0.5452, 0.8461], ["O", 0.0997, 0.0788, 0.6927], ["Be", 0.1285, 0.8475, 0.7914], ["Sr", 0.7016, 0.9855, 0.636], ["O", 0.3693, 0.1917, 0.961], ["Be", 0.9184, 0.6749, 0.7795], ["Sr", 0.6606, 0.7661, 0.8828], ["O", 0.4051, 0.9978, 0.8511], ["Be", 0.8065, 0.8921, 0.9459], ["Sr", 0.1294, 0.8722, 0.8559], ["Sr", 0.135, 0.1143, 0.6311], ["Sr", 0.3304, 0.908, 0.625], ["O", 0.8453, 0.0135, 0.6764], ["O", 0.1812, 0.0062, 0.8027], ["Sr", 0.8026, 0.8423, 0.7419], ["O", 0.2611, 0.5821, 0.894], ["O", 0.6742, 0.8144, 0.601], ["O", 0.5007, 0.6946, 0.7377], ["Be", 0.5057, 0.3988, 0.8124], ["Be", 0.9888, 0.807, 0.6136], ["Sr", 0.5039, 0.3433, 0.6274], ["O", 0.0779, 0.2676, 0.9028], ["Sr", 0.4319, 0.2085, 0.8758], ["O", 0.1402, 0.2908, 0.9654], ["Sr", 0.142, 0.1308, 0.9364], ["Sr", 0.128, 0.851, 0.6827], ["Be", 0.4772, 0.15, 0.9512], ["Sr", 0.9763, 0.4154, 0.8935], ["Sr", 0.7278, 0.6863, 0.6652], ["O", 0.5355, 0.7186, 0.6471], ["Be", 0.2117, 0.6789, 0.8815], ["O", 0.2979, 0.5973, 0.7973], ["Be", 0.6909, 0.194, 0.603], ["O", 0.4272, 0.3745, 0.7839], ["O", 0.0049, 0.3509, 0.6454], ["Sr", 0.3499, 0.8508, 0.9337], ["O", 0.0022, 0.0727, 0.7652], ["O", 0.3653, 0.6874, 0.962], ["O", 0.496, 0.6327, 0.9189], ["O", 0.5147, 0.8623, 0.8008], ["O", 0.5874, 0.3216, 0.819], ["Sr", 0.9811, 0.5668, 0.6353], ["O", 0.2157, 0.7106, 0.66], ["Sr", 0.777, 0.584, 0.8337], ["Sr", 0.9123, 0.2297, 0.7562], ["Be", 0.6771, 0.2919, 0.931], ["O", 0.9576, 0.9406, 0.6015], ["Sr", 0.1782, 0.2289, 0.8007], ["O", 0.8033, 0.6005, 0.9614], ["Sr", 0.1385, 0.6593, 0.7459], ["O", 0.0012, 0.7326, 0.811], ["Be", 0.371, 0.5358, 0.9014], ["O", 0.7582, 0.9903, 0.8303], ["O", 0.4985, 0.032, 0.9626], ["O", 0.831, 0.6815, 0.6017], ["O", 0.4816, 0.5363, 0.9666], ["O", 0.5796, 0.4353, 0.6743], ["Be", 0.6016, 0.8902, 0.8284], ["O", 0.9324, 0.3724, 0.8478], ["O", 0.359, 0.4033, 0.888], ["Sr", 0.0449, 0.2772, 0.6866], ["O", 0.9724, 0.7983, 0.6451], ["O", 0.0389, 0.4762, 0.5998], ["O", 0.1886, 0.1163, 0.8812], ["O", 0.9935, 0.2904, 0.8043], ["Be", 0.4305, 0.3663, 0.6836], ["Sr", 0.5327, 0.6431, 0.7868], ["Sr", 0.7455, 0.1984, 0.8184], ["O", 0.1251, 0.7242, 0.8975], ["Sr", 0.1726, 0.4792, 0.9432], ["O", 0.1223, 0.2927, 0.6032], ["O", 0.0362, 0.806, 0.7622], ["O", 0.9763, 0.4877, 0.962], ["Sr", 0.5295, 0.938, 0.7493], ["O", 0.9468, 0.95, 0.9624], ["Sr", 0.9768, 0.7583, 0.9313], ["Be", 0.0202, 0.3103, 0.8352], ["O", 0.5291, 0.1969, 0.9201], ["O", 0.9132, 0.5275, 0.7727], ["Sr", 0.4887, 0.13, 0.6959], ["Sr", 0.2619, 0.5071, 0.6321], ["Sr", 0.6656, 0.3919, 0.7677], ["O", 0.5585, 0.0433, 0.603], ["Sr", 0.3334, 0.4441, 0.7383], ["O", 0.7971, 0.4274, 0.9197], ["Be", 0.9927, 0.3221, 0.6133], ["Sr", 0.9109, 0.9097, 0.8074], ["Sr", 0.0693, 0.5553, 0.8112], ["O", 0.1127, 0.4167, 0.729], ["O", 0.17, 0.8446, 0.9599], ["O", 0.5983, 0.9997, 0.6803], ["Sr", 0.5552, 0.4462, 0.9356], ["O", 0.5098, 0.8134, 0.8533], ["O", 0.8338, 0.193, 0.6022], ["O", 0.3666, 0.2658, 0.7098], ["O", 0.1171, 0.8007, 0.6014], ["Be", 0.831, 0.4715, 0.9531], ["O", 0.534, 0.5277, 0.8295], ["O", 0.8944, 0.8235, 0.7015], ["Sr", 0.4179, 0.758, 0.6863], ["O", 0.6846, 0.3287, 0.6026], ["O", 0.6802, 0.3235, 0.9624], ["O", 0.3207, 0.9083, 0.7206], ["Be", 0.522, 0.6918, 0.6143], ["O", 0.8365, 0.8958, 0.9152], ["O", 0.6593, 0.8183, 0.9603], ["O", 0.3234, 0.1431, 0.6043], ["O", 0.2401, 0.7176, 0.8509], ["O", 0.7539, 0.0316, 0.7256], ["O", 0.3088, 0.0835, 0.6653], ["Be", 0.8085, 0.8087, 0.6026], ["Sr", 0.9435, 0.0501, 0.8756], ["Be", 0.3529, 0.7556, 0.797], ["O", 0.3866, 0.7094, 0.6029], ["Be", 0.1958, 0.2773, 0.8818], ["O", 0.873, 0.8078, 0.856], ["Sr", 0.1658, 0.0295, 0.7414], ["Be", 0.9437, 0.9686, 0.6895]]}, "structure_after_r2scan": {"lattice_angstrom": [[9.567, 5.524, 0.0], [-9.567, 5.524, 0.0], [0.0, 0.0, 49.637]], "sites_fractional": [["Ga", 0.0084, 0.4992, 0.565], ["Ga", 0.1608, 0.8286, 0.5649], ["Ga", 0.9994, 0.9972, 0.5643], ["Ga", 0.1631, 0.3297, 0.5669], ["Ga", 0.3385, 0.673, 0.567], ["Ga", 0.3324, 0.163, 0.5678], ["Ga", 0.4975, 0.507, 0.5677], ["Ga", 0.6655, 0.8341, 0.5629], ["Ga", 0.5089, 0.0056, 0.5657], ["Ga", 0.6704, 0.3406, 0.5651], ["Ga", 0.834, 0.6646, 0.5642], ["Ga", 0.8395, 0.1719, 0.5643], ["N", 0.1719, 0.669, 0.5524], ["N", 0.3354, 0.9978, 0.554], ["N", 0.1673, 0.1644, 0.5532], ["N", 0.3298, 0.5002, 0.5536], ["N", 0.5031, 0.8386, 0.5518], ["N", 0.4991, 0.3371, 0.5546], ["N", 0.6662, 0.6655, 0.552], ["N", 0.8345, 0.0024, 0.5523], ["N", 0.6712, 0.1727, 0.552], ["N", 0.8397, 0.5023, 0.5526], ["N", 0.9984, 0.8322, 0.551], ["N", 0.0028, 0.3321, 0.5509], ["Ga", 0.168, 0.6671, 0.5133], ["Ga", 0.3337, 0.9998, 0.5138], ["Ga", 0.1672, 0.167, 0.5136], ["Ga", 0.3325, 0.4999, 0.514], ["Ga", 0.4995, 0.8339, 0.5127], ["Ga", 0.4993, 0.3342, 0.5141], ["Ga", 0.666, 0.6655, 0.5128], ["Ga", 0.8338, 0.0008, 0.5127], ["Ga", 0.6672, 0.1674, 0.5129], ["Ga", 0.8345, 0.5003, 0.513], ["Ga", 0.9999, 0.8332, 0.5123], ["Ga", 0.0009, 0.3333, 0.5125], ["N", 0.0, 0.5, 0.5], ["N", 0.1667, 0.8333, 0.5], ["N", 0.0, 0.0, 0.5], ["N", 0.1667, 0.3333, 0.5], ["N", 0.3333, 0.6667, 0.5], ["N", 0.3333, 0.1667, 0.5], ["N", 0.5, 0.5, 0.5], ["N", 0.6667, 0.8333, 0.5], ["N", 0.5, 0.0, 0.5], ["N", 0.6667, 0.3333, 0.5], ["N", 0.8333, 0.6667, 0.5], ["N", 0.8333, 0.1667, 0.5], ["Ga", 0.0, 0.5, 0.4606], ["Ga", 0.1667, 0.8333, 0.4606], ["Ga", 0.0, 0.0, 0.4606], ["Ga", 0.1667, 0.3333, 0.4606], ["Ga", 0.3333, 0.6667, 0.4606], ["Ga", 0.3333, 0.1667, 0.4606], ["Ga", 0.5, 0.5, 0.4606], ["Ga", 0.6667, 0.8333, 0.4606], ["Ga", 0.5, 0.0, 0.4606], ["Ga", 0.6667, 0.3333, 0.4606], ["Ga", 0.8333, 0.6667, 0.4606], ["Ga", 0.8333, 0.1667, 0.4606], ["N", 0.1667, 0.6667, 0.4477], ["N", 0.3333, 1.0, 0.4477], ["N", 0.1667, 0.1667, 0.4477], ["N", 0.3333, 0.5, 0.4477], ["N", 0.5, 0.8333, 0.4477], ["N", 0.5, 0.3333, 0.4477], ["N", 0.6667, 0.6667, 0.4477], ["N", 0.8333, 1.0, 0.4477], ["N", 0.6667, 0.1667, 0.4477], ["N", 0.8333, 0.5, 0.4477], ["N", 0.0, 0.8333, 0.4477], ["N", 1.0, 0.3333, 0.4477], ["Ga", 0.1667, 0.6667, 0.4083], ["Ga", 0.3333, 1.0, 0.4083], ["Ga", 0.1667, 0.1667, 0.4083], ["Ga", 0.3333, 0.5, 0.4083], ["Ga", 0.5, 0.8333, 0.4083], ["Ga", 0.5, 0.3333, 0.4083], ["Ga", 0.6667, 0.6667, 0.4083], ["Ga", 0.8333, 1.0, 0.4083], ["Ga", 0.6667, 0.1667, 0.4083], ["Ga", 0.8333, 0.5, 0.4083], ["Ga", 0.0, 0.8333, 0.4083], ["Ga", 1.0, 0.3333, 0.4083], ["N", 0.0, 0.5, 0.3954], ["N", 0.1667, 0.8333, 0.3954], ["N", 0.0, 0.0, 0.3954], ["N", 0.1667, 0.3333, 0.3954], ["N", 0.3333, 0.6667, 0.3954], ["N", 0.3333, 0.1667, 0.3954], ["N", 0.5, 0.5, 0.3954], ["N", 0.6667, 0.8333, 0.3954], ["N", 0.5, 0.0, 0.3954], ["N", 0.6667, 0.3333, 0.3954], ["N", 0.8333, 0.6667, 0.3954], ["N", 0.8333, 0.1667, 0.3954], ["Ga", 0.0, 0.5, 0.356], ["Ga", 0.1667, 0.8333, 0.356], ["Ga", 0.0, 0.0, 0.356], ["Ga", 0.1667, 0.3333, 0.356], ["Ga", 0.3333, 0.6667, 0.356], ["Ga", 0.3333, 0.1667, 0.356], ["Ga", 0.5, 0.5, 0.356], ["Ga", 0.6667, 0.8333, 0.356], ["Ga", 0.5, 0.0, 0.356], ["Ga", 0.6667, 0.3333, 0.356], ["Ga", 0.8333, 0.6667, 0.356], ["Ga", 0.8333, 0.1667, 0.356], ["N", 0.1667, 0.6667, 0.3431], ["N", 0.3333, 1.0, 0.3431], ["N", 0.1667, 0.1667, 0.3431], ["N", 0.3333, 0.5, 0.3431], ["N", 0.5, 0.8333, 0.3431], ["N", 0.5, 0.3333, 0.3431], ["N", 0.6667, 0.6667, 0.3431], ["N", 0.8333, 1.0, 0.3431], ["N", 0.6667, 0.1667, 0.3431], ["N", 0.8333, 0.5, 0.3431], ["N", 0.0, 0.8333, 0.3431], ["N", 1.0, 0.3333, 0.3431], ["H", 0.3333, 1.0, 0.3225], ["H", 0.1667, 0.1667, 0.3225], ["H", 0.3333, 0.5, 0.3225], ["H", 0.5, 0.8333, 0.3225], ["H", 0.6667, 0.6667, 0.3225], ["H", 0.6667, 0.1667, 0.3225], ["H", 0.8333, 0.5, 0.3225], ["H", 0.0, 0.8333, 0.3225], ["H", 1.0, 0.3333, 0.3225], ["Ga", 0.9967, 0.5011, 0.9992], ["Ga", 0.1668, 0.835, 0.9971], ["Ga", 0.9938, 0.9915, 0.9988], ["Ga", 0.1649, 0.3265, 0.001], ["Ga", 0.3377, 0.6699, 0.9995], ["Ga", 0.3347, 0.1681, 0.9984], ["Ga", 0.4967, 0.5047, 0.0016], ["Ga", 0.6654, 0.8323, 0.9986], ["Ga", 0.4971, 0.0013, 0.9989], ["Ga", 0.6658, 0.3322, 0.0002], ["Ga", 0.8268, 0.6583, 0.9981], ["Ga", 0.8335, 0.1679, 0.0069], ["N", 0.1672, 0.6672, 0.0114], ["N", 0.3316, 0.0007, 0.0125], ["N", 0.1635, 0.1575, 0.0125], ["N", 0.3267, 0.4988, 0.014], ["N", 0.5027, 0.8377, 0.0124], ["N", 0.5005, 0.336, 0.0124], ["N", 0.6692, 0.6701, 0.0131], ["N", 0.8314, 0.999, 0.0127], ["N", 0.6649, 0.1659, 0.0132], ["N", 0.8308, 0.4968, 0.0133], ["N", 0.9956, 0.826, 0.0116], ["N", 0.9998, 0.3356, 0.0134], ["Ga", 0.1672, 0.6675, 0.0512], ["Ga", 0.3321, 0.9997, 0.0515], ["Ga", 0.1667, 0.1646, 0.0518], ["Ga", 0.3325, 0.5004, 0.0526], ["Ga", 0.5005, 0.8341, 0.0518], ["Ga", 0.4996, 0.3334, 0.0519], ["Ga", 0.6682, 0.6675, 0.052], ["Ga", 0.8331, 0.9976, 0.0527], ["Ga", 0.6644, 0.1664, 0.0529], ["Ga", 0.8332, 0.5003, 0.0522], ["Ga", 0.9997, 0.8315, 0.0511], ["Ga", 0.002, 0.336, 0.0529], ["N", 0.0, 0.5, 0.0652], ["N", 0.1667, 0.8333, 0.0652], ["N", 0.0, 0.0, 0.0652], ["N", 0.1667, 0.3333, 0.0652], ["N", 0.3333, 0.6667, 0.0652], ["N", 0.3333, 0.1667, 0.0652], ["N", 0.5, 0.5, 0.0652], ["N", 0.6667, 0.8333, 0.0652], ["N", 0.5, 0.0, 0.0652], ["N", 0.6667, 0.3333, 0.0652], ["N", 0.8333, 0.6667, 0.0652], ["N", 0.8333, 0.1667, 0.0652], ["Ga", 0.0, 0.5, 0.1046], ["Ga", 0.1667, 0.8333, 0.1046], ["Ga", 0.0, 0.0, 0.1046], ["Ga", 0.1667, 0.3333, 0.1046], ["Ga", 0.3333, 0.6667, 0.1046], ["Ga", 0.3333, 0.1667, 0.1046], ["Ga", 0.5, 0.5, 0.1046], ["Ga", 0.6667, 0.8333, 0.1046], ["Ga", 0.5, 0.0, 0.1046], ["Ga", 0.6667, 0.3333, 0.1046], ["Ga", 0.8333, 0.6667, 0.1046], ["Ga", 0.8333, 0.1667, 0.1046], ["N", 0.1667, 0.6667, 0.1175], ["N", 0.3333, 1.0, 0.1175], ["N", 0.1667, 0.1667, 0.1175], ["N", 0.3333, 0.5, 0.1175], ["N", 0.5, 0.8333, 0.1175], ["N", 0.5, 0.3333, 0.1175], ["N", 0.6667, 0.6667, 0.1175], ["N", 0.8333, 1.0, 0.1175], ["N", 0.6667, 0.1667, 0.1175], ["N", 0.8333, 0.5, 0.1175], ["N", 0.0, 0.8333, 0.1175], ["N", 1.0, 0.3333, 0.1175], ["Ga", 0.1667, 0.6667, 0.157], ["Ga", 0.3333, 1.0, 0.157], ["Ga", 0.1667, 0.1667, 0.157], ["Ga", 0.3333, 0.5, 0.157], ["Ga", 0.5, 0.8333, 0.157], ["Ga", 0.5, 0.3333, 0.157], ["Ga", 0.6667, 0.6667, 0.157], ["Ga", 0.8333, 1.0, 0.157], ["Ga", 0.6667, 0.1667, 0.157], ["Ga", 0.8333, 0.5, 0.157], ["Ga", 0.0, 0.8333, 0.157], ["Ga", 1.0, 0.3333, 0.157], ["N", 0.0, 0.5, 0.1699], ["N", 0.1667, 0.8333, 0.1699], ["N", 0.0, 0.0, 0.1699], ["N", 0.1667, 0.3333, 0.1699], ["N", 0.3333, 0.6667, 0.1699], ["N", 0.3333, 0.1667, 0.1699], ["N", 0.5, 0.5, 0.1699], ["N", 0.6667, 0.8333, 0.1699], ["N", 0.5, 0.0, 0.1699], ["N", 0.6667, 0.3333, 0.1699], ["N", 0.8333, 0.6667, 0.1699], ["N", 0.8333, 0.1667, 0.1699], ["Ga", 0.0, 0.5, 0.2093], ["Ga", 0.1667, 0.8333, 0.2093], ["Ga", 0.0, 0.0, 0.2093], ["Ga", 0.1667, 0.3333, 0.2093], ["Ga", 0.3333, 0.6667, 0.2093], ["Ga", 0.3333, 0.1667, 0.2093], ["Ga", 0.5, 0.5, 0.2093], ["Ga", 0.6667, 0.8333, 0.2093], ["Ga", 0.5, 0.0, 0.2093], ["Ga", 0.6667, 0.3333, 0.2093], ["Ga", 0.8333, 0.6667, 0.2093], ["Ga", 0.8333, 0.1667, 0.2093], ["N", 0.1667, 0.6667, 0.2222], ["N", 0.3333, 1.0, 0.2222], ["N", 0.1667, 0.1667, 0.2222], ["N", 0.3333, 0.5, 0.2222], ["N", 0.5, 0.8333, 0.2222], ["N", 0.5, 0.3333, 0.2222], ["N", 0.6667, 0.6667, 0.2222], ["N", 0.8333, 1.0, 0.2222], ["N", 0.6667, 0.1667, 0.2222], ["N", 0.8333, 0.5, 0.2222], ["N", 0.0, 0.8333, 0.2222], ["N", 1.0, 0.3333, 0.2222], ["H", 0.3333, 1.0, 0.2427], ["H", 0.1667, 0.1667, 0.2427], ["H", 0.3333, 0.5, 0.2427], ["H", 0.5, 0.8333, 0.2427], ["H", 0.6667, 0.6667, 0.2427], ["H", 0.6667, 0.1667, 0.2427], ["H", 0.8333, 0.5, 0.2427], ["H", 0.0, 0.8333, 0.2427], ["H", 1.0, 0.3333, 0.2427], ["O", 0.1509, 0.3142, 0.8487], ["O", 0.2963, 0.3305, 0.6671], ["Be", 0.2618, 0.181, 0.6843], ["Sr", 0.4394, 0.087, 0.8046], ["Be", 0.4081, 0.8755, 0.8533], ["Be", 0.5103, 0.6827, 0.9524], ["O", 0.7888, 0.6983, 0.7837], ["O", 0.2801, 0.8396, 0.7876], ["O", 0.664, 0.194, 0.7707], ["O", 0.4915, 0.5353, 0.6048], ["Be", 0.7463, 0.0358, 0.6938], ["Sr", 0.3525, 0.5678, 0.8475], ["O", 0.1067, 0.0857, 0.6946], ["Be", 0.1507, 0.8752, 0.791], ["Sr", 0.7084, 0.9928, 0.6354], ["O", 0.365, 0.1932, 0.9613], ["Be", 0.9392, 0.7012, 0.7799], ["Sr", 0.671, 0.7736, 0.8833], ["O", 0.4168, 0.0194, 0.8518], ["Be", 0.8109, 0.9029, 0.9463], ["Sr", 0.14, 0.89, 0.8578], ["Sr", 0.1328, 0.1201, 0.6315], ["Sr", 0.3323, 0.9225, 0.6255], ["O", 0.8601, 0.0303, 0.6749], ["O", 0.2049, 0.0382, 0.7997], ["Sr", 0.815, 0.8617, 0.7417], ["O", 0.2705, 0.5996, 0.8956], ["O", 0.6771, 0.8183, 0.6009], ["O", 0.5346, 0.7219, 0.7403], ["Be", 0.524, 0.4239, 0.8124], ["Be", 0.995, 0.8155, 0.6136], ["Sr", 0.5036, 0.3468, 0.6272], ["O", 0.0829, 0.2852, 0.9026], ["Sr", 0.4378, 0.2248, 0.8764], ["O", 0.1413, 0.2986, 0.9655], ["Sr", 0.142, 0.1421, 0.9357], ["Sr", 0.1337, 0.8621, 0.6839], ["Be", 0.472, 0.1518, 0.9512], ["Sr", 0.9812, 0.4354, 0.8942], ["Sr", 0.734, 0.692, 0.6637], ["O", 0.5398, 0.7252, 0.647], ["Be", 0.2205, 0.6943, 0.8824], ["O", 0.3219, 0.6279, 0.7996], ["Be", 0.6917, 0.197, 0.6028], ["O", 0.4471, 0.4061, 0.784], ["O", 0.0116, 0.3581, 0.646], ["Sr", 0.3528, 0.8544, 0.9339], ["O", 0.0126, 0.095, 0.7663], ["O", 0.3687, 0.6924, 0.9623], ["O", 0.506, 0.6462, 0.9195], ["O", 0.5363, 0.8956, 0.8027], ["O", 0.6079, 0.3476, 0.8175], ["Sr", 0.9941, 0.5803, 0.6358], ["O", 0.2226, 0.7229, 0.6605], ["Sr", 0.7962, 0.6064, 0.8332], ["Sr", 0.9324, 0.2581, 0.7562], ["Be", 0.6747, 0.2967, 0.9314], ["O", 0.9599, 0.9455, 0.6014], ["Sr", 0.197, 0.2601, 0.801], ["O", 0.805, 0.6065, 0.9615], ["Sr", 0.1638, 0.687, 0.7466], ["O", 0.0256, 0.7648, 0.8113], ["Be", 0.3782, 0.5504, 0.9027], ["O", 0.7794, 0.0195, 0.832], ["O", 0.4981, 0.0371, 0.9629], ["O", 0.8356, 0.6873, 0.6022], ["O", 0.486, 0.5434, 0.9669], ["O", 0.5847, 0.4419, 0.6738], ["Be", 0.6221, 0.9207, 0.8304], ["O", 0.9493, 0.3993, 0.848], ["O", 0.3654, 0.4177, 0.8891], ["Sr", 0.0561, 0.2889, 0.6876], ["O", 0.9857, 0.8124, 0.6451], ["O", 0.039, 0.4803, 0.6002], ["O", 0.1928, 0.1313, 0.881], ["O", 0.0138, 0.3208, 0.8045], ["Be", 0.4365, 0.3741, 0.6836], ["Sr", 0.5555, 0.6736, 0.7892], ["Sr", 0.7665, 0.2261, 0.8174], ["O", 0.1256, 0.7325, 0.8978], ["Sr", 0.1722, 0.4862, 0.9435], ["O", 0.1249, 0.2987, 0.6034], ["O", 0.0566, 0.8292, 0.7619], ["O", 0.9739, 0.49, 0.962], ["Sr", 0.5528, 0.9621, 0.7491], ["O", 0.9519, 0.9577, 0.9625], ["Sr", 0.9792, 0.769, 0.9322], ["Be", 0.0363, 0.3362, 0.8356], ["O", 0.5264, 0.2015, 0.9206], ["O", 0.932, 0.5529, 0.7739], ["Sr", 0.5009, 0.143, 0.6957], ["Sr", 0.2666, 0.5124, 0.6322], ["Sr", 0.6846, 0.4183, 0.768], ["O", 0.5598, 0.0461, 0.603], ["Sr", 0.3633, 0.4711, 0.7385], ["O", 0.7919, 0.4333, 0.9195], ["Be", 0.9955, 0.3287, 0.6137], ["Sr", 0.9326, 0.9365, 0.8078], ["Sr", 0.091, 0.5842, 0.8119], ["O", 0.1402, 0.4444, 0.7295], ["O", 0.1718, 0.8439, 0.9604], ["O", 0.6113, 0.015, 0.6796], ["Sr", 0.5577, 0.4548, 0.9354], ["O", 0.5292, 0.8401, 0.855], ["O", 0.8359, 0.1982, 0.6024], ["O", 0.3768, 0.2776, 0.7102], ["O", 0.1212, 0.806, 0.6014], ["Be", 0.8294, 0.4766, 0.9534], ["O", 0.55, 0.5469, 0.8311], ["O", 0.8924, 0.8299, 0.7005], ["Sr", 0.4267, 0.7754, 0.686], ["O", 0.6822, 0.3295, 0.6026], ["O", 0.681, 0.3297, 0.9625], ["O", 0.3406, 0.9149, 0.7201], ["Be", 0.5247, 0.6973, 0.6141], ["O", 0.8423, 0.913, 0.9155], ["O", 0.6641, 0.8265, 0.9609], ["O", 0.3213, 0.1451, 0.6045], ["O", 0.2576, 0.7399, 0.8526], ["O", 0.7772, 0.0624, 0.724], ["O", 0.3148, 0.0922, 0.6662], ["Be", 0.8115, 0.8132, 0.6024], ["Sr", 0.9455, 0.0677, 0.8756], ["Be", 0.3756, 0.7859, 0.7984], ["O", 0.3888, 0.7118, 0.6028], ["Be", 0.2018, 0.2947, 0.8817], ["O", 0.8851, 0.8256, 0.8564], ["Sr", 0.1838, 0.0584, 0.7439], ["Be", 0.9499, 0.978, 0.6891]]}, "definitions": "The barrier for holes is the channel's valence edge less the insulator's, and that for electrons is the insulator's conduction edge less the channel's. By our own rule, the glass's valence edge passes over one filled level for every 20 anions, which in oxides usually puts it 0.2 to 0.7 eV under the highest, and with nitrogen can put it further. Its conduction edge passes over up to as many empty levels that are spread over fewer than ten atoms.", "notes_on_the_results": {"known_limit": "Against 12 measured cases on GaN and SiC, ten of this method's conduction edges were within about 0.8 eV, as often high as low. MgO's was about 3 eV too low, and that of an oxide of Al and Ti 1.5 eV too high. So a change in the barrier for electrons between insulators was no better than predicting none. "}, "run_times": ["r²SCAN and HSE06 on the channel's crystal (4 atoms): 11 s on 16 vCPUs (Intel Xeon).", "melt, quench and vibrations of the glass with PET-MAD, 6 runs (116 atoms): 2,767 to 3,716 s each on 4 vCPUs (AMD EPYC).", "r²SCAN relaxation of the glass in the DFT code, 6 runs (116 atoms): 220 to 583 s each on 16 vCPUs (AMD EPYC, Intel Xeon).", "levels of the glass in the DFT code, once with HSE06 and twice with dielectric-dependent PBE0, 6 runs (116 atoms): 228 to 408 s each on 16 vCPUs (AMD EPYC, Intel Xeon).", "melt and quench of the insulator on the channel with PET-MAD, 10 runs (297 atoms): 1,052 to 1,552 s each on 16 vCPUs (AMD EPYC, Intel Xeon).", "r²SCAN relaxation of the stack in the DFT code, 10 runs (387 atoms): 393 to 773 s each on 16 vCPUs (AMD EPYC, Intel Xeon)."]}